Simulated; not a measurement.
{"formula": "FePd6Pt5", "space_group": "Immm", "property": "magnetic ground state among collinear orders", "method": {"name": "r²SCAN", "program": "dft", "known_error": "On metals of V to Ni other than oxides and halides in our tests, it told rightly whether a magnet has a net moment or is an antiferromagnet in 82 of 96, made strong magnets' net moments 14% too large on average, and gave moments to 13 of 22 that have no magnetic order. Its competing phases and elements may have used any of our builds. Put on one zero, their energies agreed within 0.13 meV per atom in nine of ten, but about one magnetic run in fifty ended in another state."}, "notes": ["The moments are spins alone, and a site's is that within a sphere whose radius is about 0.4 of its atom's shortest bond.", "A label such as Pd1 counts that element's sites, in the structure's order.", "The values with spin–orbit coupling rest on a further run, with no atom moved and the spins started along c. All the others leave it out.", "Moments that are too large can reverse the polarisation's sign, as they do in iron.", "r²SCAN puts the magnetic metals Cr, Fe and Co too low in energy beside many of their compounds, so one that has been made can seem unstable, most of all where that element is among its competing phases.", "In our tests r²SCAN made most magnetic metals' net moments too large, a few by over half. A weak moment can be several times too large, and even a large one may not be real."], "caution": "Some of these results are doubtful; see the notes after them.", "values": {"magnetic_order": "ferromagnetic", "kind_of_order_is_decided_in_this_method": true, "net_moment_μB_per_formula_unit": 6.73, "magnetisation_T": 0.44, "site_moments_μB": {"Fe": 3.59, "Pd1": 0.36, "Pd2": 0.3, "Pt1": 0.18, "Pt2": 0.26, "Pt3": 0.37}, "spin_polarisation_at_fermi_level_percent": -29, "with_spin_orbit": {"sizes_of_spin_moments_μB": {"Fe": 3.58, "Pd": 0.26, "Pt": {"from": 0.12, "to": 0.29}}, "net_spin_moment_μB_per_formula_unit": 6.05}, "without_it_on_the_same_k_points": {"sizes_of_spin_moments_μB": {"Fe": 3.59, "Pd": 0.33, "Pt": {"from": 0.19, "to": 0.38}}, "net_spin_moment_μB_per_formula_unit": 6.85}, "list_of_orders": [{"order": "parallel spins", "energy_meV_per_magnetic_atom": 0}, {"order": "spins opposed in none of the Fe–Fe pairs at 3.88 Å and 1/4 at 7.32 Å", "energy_meV_per_magnetic_atom": 22}, {"order": "spins opposed in none of the Fe–Fe pairs at 3.88 Å and all at 7.32 Å", "energy_meV_per_magnetic_atom": 40}, {"order": "spins opposed in none of the Fe–Fe pairs at 3.88 Å and half at 7.32 Å", "energy_meV_per_magnetic_atom": 44}, {"order": "spins opposed in all of the Fe–Fe pairs at 3.88 Å and half at 7.32 Å", "energy_meV_per_magnetic_atom": 103}]}, "structure": {"cell": {"a": 3.876, "b": 7.87, "c": 11.717}, "sites": [["Fe", "2a", 0, 0, 0], ["Pd", "4h", 0, 0.2608, 0.5], ["Pd", "8l", 0, 0.2451, 0.1659], ["Pt", "2d", 0.5, 0, 0.5], ["Pt", "4i", 0, 0, 0.3381], ["Pt", "4j", 0.5, 0, 0.1645]], "relaxed_in": "r²SCAN", "starting_structure": "a calculated one from the Alexandria database"}, "ground_state": {"method": "r²SCAN", "program": "dft", "energy_above_hull_meV_per_atom": 23}, "notes_on_the_results": {"notes": ["By their coarse meshes of k-points, the list's energies can be several meV off.", "The polarisation is averaged over about 0.1 eV, and is negative since it favours the minority spin.", "This is the lowest state found from seven collinear starts. The list's distances and energies, per Fe, are from rougher runs with fewer k-points, on the structure relaxed from parallel spins. With the two compared states relaxed and with the full k-points, the best other state of short period (spins opposed in none of the pairs at 3.88 Å and all at 7.32 Å) lies 38 meV per Fe higher. An order that turns over less often, as with two layers up and two down, or unevenly, as with one spin in four, lies closer to parallel spins, at +21 meV per Fe with the full k-points, but isn't counted as the best other state. The list leaves out the state without moments, which lies at +2424."]}}